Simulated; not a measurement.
{"step": "Ir(acac)(CO)2* → Ir(acac)(CO)* + CO*", "covered_by": "CO*, 9 in the cell, or 5.6 a nm²", "abbreviations": {"acac": "acetylacetonate, C5H7O2"}, "face": "Ir(111)", "about": "Part of a network of reactions for the thermal atomic layer deposition of Ir on itself. The slab was cut from the crystal at rev-vdW-DF2's lattice (a = 3.859 Å), and is 11.1 Å thick, with its lowest 67% of atoms held. In rev-vdW-DF2's tests of this slab with Cl, CO and an adatom, a finer k-mesh than the energies' moved an energy of adsorption by up to 0.02 eV (1.0%), a wider cell (where the site was the same) by 0.05 eV (2.3%), and more held layers by 0.06 eV (2.9%), where the percentages are of those energies' mean size.", "method": "Plane-wave PAW DFT in our DFT code. rev-vdW-DF2 made the structures and vibrations, from starts that learned potentials proposed, and r²SCAN+rVV10, optB88-vdW and RPBE are single points on those structures. optB88-vdW is close kin to rev-vdW-DF2, so their agreement shows little. RPBE has no dispersion, so it binds large fragments too weakly, to the slab and to each other. A star marks what is adsorbed. Energies are electronic, with no zero-point energy unless they say so. PET-MAD ran with D3 dispersion. The slab is Ir150, with its lowest 100 atoms held, in a cell of 1.61 nm² by 30 Å, with a dipole correction. Its k-mesh is 2×2 shifted for structures and 3×3 shifted for energies, which are extrapolated from a Gaussian smearing of 0.2 eV. Each energy had a search for lower electronic states. rev-vdW-DF2's also tested for a magnet, and the other methods have spin only where it found one. In a bond or a structure the slab's atoms are marked (s) and the layer's (l), and z is from the slab's highest atom under the layer alone. Atoms count as bonded within 1.22 times the sum of their covalent radii plus 0.1 Å, and hollows of different stacking aren't told apart. Wavenumbers are with the slab held still, so by the reduced mass the stretch of a bond to one of its atoms is too low, by up to about half where that atom is much the lighter. The layer is held still too, so the stretch of a heavy atom's bond to one of its light atoms can be several times too low. The layer's copies are spectators, and whatever the equation names is added to them. Every structure has that same count, which stay whole on the slab but are arranged anew, and its energy is taken against the layer alone, as its own search arranged it, which needn't be the lowest way. What is added can squeeze the spectators into the rest of a small cell, which can cost more than on a wide face at this coverage. Only a metal atom that is added, bare or in a complex, may bond to spectators, and not if one of its ligands is their like. Any other bond to one counts as another species, and so as another step. Whether such a layer would form, or last at a process's temperature, isn't tested here. Each reactant and product is at its lowest found, in a cell of its own with the whole layer. But Ir(acac)(CO)2* was sought by landing the free molecule, so a lower form may lie behind a barrier. A path may pass through such a form, and the values still count from the given one.", "the_layer_alone_in_rev-vdW-DF2": {"copies_by_their_bonds": {"C to 1 Ir": 9}}, "search": "The learned potential PET-MAD began 18 scans and 40 guesses with the bonds half made, tried tops in 112 further arrangements of the spectators, and refined the lowest. DFT tried 3 of its lowest paths, and a lower one may exist. Moves between sites, of the spectators too, are taken to be faster than the step.", "known_errors": ["Against 15 barriers of small molecules on Ru, Rh, Ir and NiAl, derived from measurements (three are those of functionals that match molecular beams, one of them RPBE), the mean absolute error was 0.41 eV (46% of the mean size) in rev-vdW-DF2, 0.50 (55%) in r²SCAN+rVV10, 0.35 (39%) in optB88-vdW and 0.16 (18%) in RPBE. On average rev-vdW-DF2 put the 7 from the gas 0.56 eV (77%) too low, the 5 splittings on the surface 0.29 eV (31%) too low and the 3 recombinations 0.28 eV (22%) too high. In rev-vdW-DF2, 29 differences between them of over 0.2 eV (0.87 on average) were 58% off, and 86% had the right sign. So rev-vdW-DF2 missed our pass mark (0.2 eV and 25%, with differences under 50% off and 85% right in sign). RPBE met it. Trends between faces are barely tested. No measured case had a halogen, a precursor or a large ligand, or was on Mo or a silicide.", "In all 26 whole reactions that were checked against tabulated enthalpies (of metal halides, carbonyls and RuO₄), all four methods put the way from the gaseous precursor to the film too far uphill, by a mean 1.6 to 1.9 eV a molecule (47% to 57% of the mean size). Their spread doesn't show this error, and how it's shared among the steps is unknown.", "That check is of clean faces. Among spectators only two values were checked, water's binding among O on Ru and CO's barrier to burning among O on Rh (with 0.44 of a layer, against the measured 0.5), and the mean absolute error was 0.18 eV (20% of the mean size) in rev-vdW-DF2, 0.33 (37%) in r²SCAN+rVV10, 0.18 (21%) in optB88-vdW and 0.27 (30%) in RPBE. These are too few for a pass.", "A lower arrangement may exist. A fragment that is no step's reactant has seldom had such a start.", "Of 161 random states and tops on covered faces, a search twice as long from another seed found one lower by over 0.1 eV for 29 (18%), by 1.12 eV at most, and only a higher one for 25. It found one for 1 of the 2 that had none.", "In 14 random cases with no spin in the narrower cells, VASP's r²SCAN+rVV10 gave the saddles' heights over their two ends within 0.008 eV of this program's on average (1.0% of their mean size), and 0.04 eV at worst."], "outcome": "The top is a saddle that was converged on DFT's forces, with a negative curvature along its mode. DFT relaxations from its two sides gave the structures before and after it. Those could stop at 0.05 eV/Å, so either may be a shelf and no true minimum.", "top_above_the_reactants_eV": {"covered": {"rev-vdW-DF2": 0.6, "r²SCAN+rVV10": 0.64, "optB88-vdW": 0.6, "RPBE": 0.62, "range": "0.04 eV, 7% of their mean size (0.04 eV without RPBE)"}, "clean": {"rev-vdW-DF2": 0.42, "r²SCAN+rVV10": 0.35, "optB88-vdW": 0.45, "RPBE": 0.79}}, "top_above_the_free_molecule_eV": {"covered": {"rev-vdW-DF2": -1.5, "r²SCAN+rVV10": -2.03, "optB88-vdW": -1.56, "RPBE": 0.98, "range": "3.01 eV, 198% of their mean size (0.53 eV without RPBE)", "signs": "differ, but only by RPBE's"}, "clean": {"rev-vdW-DF2": -2.57, "r²SCAN+rVV10": -3.22, "optB88-vdW": -2.55, "RPBE": -0.18}}, "rise_of_the_top_from_the_clean_face_eV": {"rev-vdW-DF2": 1.07, "r²SCAN+rVV10": 1.18, "optB88-vdW": 0.99, "RPBE": 1.16, "range": "0.19 eV, 17% of their mean size (0.19 eV without RPBE)", "signs": "agree"}, "entrance": "PET-MAD pressed the molecule through the layer onto the slab and lifted it off in several ways, and DFT relaxed only the highest point of the lowest one or two, with the height of its centre held and springs that keep its bonds from stretching far, which can raise it. A point whose layer then moved by over 0.8 Å is passed over, so the easiest way in may be lower. It lay 4.1 Å from the slab, and at -0.24 eV against the free molecule in rev-vdW-DF2. So no clear barrier over the gas was seen, but the potential may hide one further in.", "rates": {"about": "By transition-state theory, at kT/h over the highest in free energy of the top and the two sides, with no tunnelling, diffusion or count of equivalent paths. Where two fragments meet, a constant is per site, and is to be multiplied by both coverages. The adsorbate's atoms vibrate harmonically on a rigid slab, with imaginary modes and those under 50 cm⁻¹ raised to that, which understates the entropy of what is loosely bound. They leave out the layer's own vibrations and the entropy of its arrangements. The products apart have no energy here, so no rise to them is counted.", "°C": [200, 300, 400], "forward": {"rev-vdW-DF2_zero_point_change_to_the_top_eV": -0.03, "rev-vdW-DF2_prefactor_over_the_top_at_300_°C_per_s": "3.8e+13", "log10_rate_constant_per_s": {"rev-vdW-DF2": [7.4, 8.5, 9.3], "r²SCAN+rVV10": [7.0, 8.2, 9.0], "optB88-vdW": [7.5, 8.6, 9.4], "RPBE": [7.3, 8.4, 9.2], "range": [0.5, 0.4, 0.4], "range_without_RPBE": [0.5, 0.4, 0.4]}}, "from_the_gas": {"about": "Of an ideal gas that is trapped at every collision, and then either leaves or takes this step, on 15 sites a nm². It assumes a free way to where the path begins, which may be a ready hole in the layer, so the real chance may be orders of magnitude lower.", "collisions_per_site_and_s_at_10_Pa": [4300.0, 3900.0, 3600.0], "log10_chance_per_collision_if_the_way_in_is_free": {"rev-vdW-DF2": [0.0, 0.0, 0.0], "r²SCAN+rVV10": [0.0, 0.0, 0.0], "optB88-vdW": [0.0, 0.0, 0.0], "RPBE": [-16.5, -14.6, -13.2], "range": [16.5, 14.6, 13.2], "range_without_RPBE": [0.0, 0.0, 0.0]}}}, "in_rev-vdW-DF2": {"apart": {"Ir(acac)(CO)2*": "Ir to 3 Ir; C to 1 Ir (×2)"}, "along_the_path": {"before": {"eV_against_the_top_on_the_structures_mesh": -0.58, "parting_Ir1–C16_Å": 2.07, "bonded": "Ir to 3 Ir; C to 1 Ir (×2)"}, "top": {"eV_against_the_top_on_the_structures_mesh": 0.0, "parting_Ir1–C16_Å": 3.09, "bonded": "Ir to 3 Ir; C to 1 Ir (×2)"}, "after": {"eV_against_the_top_on_the_structures_mesh": -0.38, "parting_Ir1–C16_Å": 3.57, "bonded": "Ir to 3 Ir; C to 1 Ir (×2)"}}, "at_the_top": {"bonds_to_the_slab_Å": {"Ir1–Ir(s)": [2.54, 2.66, 2.98], "C16–Ir(s)": [1.84], "C18–Ir(s)": [2.0]}, "own_bonds_Å": {"C2–C6": 1.5, "Ir1–O7": 2.02, "C6–O7": 1.29, "C6–C8": 1.4, "C8–C10": 1.39, "C10–C11": 1.5, "Ir1–O15": 1.99, "C10–O15": 1.3, "C16–O17": 1.16, "Ir1–C18": 1.98, "C18–O19": 1.19}, "bader_charge_e": 0.03, "bader_charges_e": {"Ir1": 0.71, "C2": 0.02, "C6": 0.7, "O7": -1.02, "C8": -0.01, "C10": 0.7, "C11": 0.03, "O15": -1.04, "C16": 0.95, "O17": -1.09, "C18": 0.81, "O19": -1.07}, "work_function_eV": {"the_layer_alone": 6.1, "with_it": 5.2}, "wavenumbers_cm-1": "50i 40 55 60 62 67 71 80 83 94 122 141 149 179 224 239 254 276 407 415 439 445 451 463 496 502 526 613 641 690 797 929 931 1002 1007 1011 1013 1170 1271 1341 1348 1351 1398 1418 1422 1427 1500 1523 1781 1979 2956 2959 3021 3022 3059 3063 3112", "to_the_nearest_spectators_Å": ["H12–O(l) 2.70", "H3–O(l) 2.70", "H3–O(l) 2.71"], "structure_Å": "Ir1 0.00 0.00 1.97; C2 -0.25 3.36 4.64; H3 -0.89 4.13 4.18; H4 -0.43 3.38 5.72; H5 0.80 3.61 4.43; C6 -0.59 2.02 4.06; O7 0.23 1.62 3.14; C8 -1.72 1.32 4.50; H9 -2.32 1.79 5.28; C10 -2.12 0.07 4.05; C11 -3.28 -0.65 4.66; H12 -3.74 -1.32 3.93; H13 -4.03 0.05 5.05; H14 -2.91 -1.27 5.50; O15 -1.53 -0.59 3.10; C16 0.21 -3.09 1.91; O17 0.19 -3.39 3.03; C18 1.96 -0.27 1.89; O19 2.80 -0.36 2.72; Ir(s) -1.16 -0.33 -0.27; Ir(s) 0.24 2.02 -0.22; Ir(s) 1.67 -0.31 -0.08; Ir(s) 0.23 -2.71 0.11; O(l) -6.20 -0.81 2.91; O(l) 0.10 6.31 2.94; O(l) -3.22 4.74 2.91"}}, "notes": ["In RPBE the reactant lies above the free molecule at this structure, so barriers and rates from that state mean little there."], "run_times": ["a search for a fragment's layers with the learned potential PET-MAD (212 atoms): 5,103 s on 16 vCPUs (AMD EPYC).", "anneals by molecular dynamics, and relaxations with a learned potential, and not DFT (168 atoms): 141 s on one shared H100.", "relaxations with a learned potential, and not DFT (168 atoms): 1 s on one shared H100.", "rev-vdW-DF2 relaxation of a slab in our DFT code, 4 runs (168 atoms): 200 to 463 s each on 16 vCPUs (AMD EPYC, Intel Xeon).", "a run of our DFT code that needed more memory, 3 runs (168 to 187 atoms): 475 to 694 s each on 16 vCPUs (Intel Xeon).", "rev-vdW-DF2 single point on a slab in our DFT code, with a search for lower electronic states, 3 runs (168 to 187 atoms): 722 to 1,110 s each on 32 vCPUs (AMD EPYC, Intel Xeon).", "a search for a fragment's poses with the learned potential PET-MAD (169 atoms): 3,458 s on 16 vCPUs (AMD EPYC).", "a search for a step's saddles with the learned potential PET-MAD, 2 runs (169 to 187 atoms): 2,086 to 3,159 s each on 16 vCPUs (AMD EPYC, Intel Xeon).", "a search for a fragment's poses among spectators with the learned potential PET-MAD (187 atoms): 2,401 s on 16 vCPUs (AMD EPYC).", "rev-vdW-DF2 search for a saddle and its ends in our DFT code, with the learned potential PET-MAD choosing the steps (187 atoms): 3,647 s on 16 vCPUs (Intel Xeon).", "r²SCAN+rVV10 single point on a slab in our DFT code, with a search for lower electronic states, 2 runs (168 to 187 atoms): 809 to 980 s each on 16 vCPUs (AMD EPYC, Intel Xeon).", "optB88-vdW single point on a slab in our DFT code, with a search for lower electronic states, 2 runs (168 to 187 atoms): 270 to 276 s each on 16 vCPUs (AMD EPYC).", "RPBE single point on a slab in our DFT code, with a search for lower electronic states, 2 runs (168 to 187 atoms): 194 to 236 s each on 16 vCPUs (AMD EPYC).", "rev-vdW-DF2 single point on a slab in our DFT code, with a search for lower electronic states (168 atoms): 275 s on 16 vCPUs (Intel Xeon).", "rev-vdW-DF2 force constants of an adsorbate by finite differences in our DFT code, 4 runs (187 atoms): 1,528 to 2,288 s each on 16 vCPUs (AMD EPYC, Intel Xeon)."]}